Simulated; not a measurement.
{"formula": "Sr2RhPdBi2", "space_group": "Ibam", "property": "orbital make-up of the electronic states", "method": {"name": "r²SCAN+rVV10, with Löwdin's projections of the states", "program": "our DFT code", "known_error": "In our tests on 61 crystals, our DFT code and VASP agreed within 0.05 eV on a centre and 1 point on a share nine times in ten, but another choice of orbitals often changes a share by 10 to 60% of itself, and typically moves a centre by 0.1 eV, or by 0.3 for an early metal's d and 0.7 for a metal's p."}, "notes": ["Our DFT code projects the states on free atoms' orbitals, made orthogonal by Löwdin's method, and our own script averages over energy, so counts and shares are approximate.", "A shell's centre is the mean energy of the middle 80% of its filled states, over all its element's atoms, and its marks are the means around their 10% and 90% points. Its count includes its share of the bonds, so a formally empty shell has one too.", "Energies are from the Fermi level, and states are counted down to −12 eV, or −17 for Bi 6s and Bi 6p. A shell may have gaps between its marks, so its centre is a mean and needn't be a level. Weight in a distant band can pull a mark far out, and the centre too.", "Densities of states are of both spins, and are converged to about 5%, except beside narrow peaks and in dips. Those at the Fermi level are averaged over about 0.1 eV, so beside a steep edge they take in its tail.", "The rest of the states lies in shells that aren't named, such as most elements' outer s, or in no orbital, as between the atoms. Most metals' empty p shells aren't projected on, so their neighbours' counts and shares take in part of that weight.", "The empty d shell of Sr is projected on for the shares, and not for the counts.", "The d shell of Sr is wide enough to take in part of the neighbours' states, so its weight at the Fermi level can be too high.", "These states are calculated without spin–orbit coupling, which would split Bi 6p.", "The remaining notes are on the crystal's structure and ground state.", "The magnetic orders were compared without spin–orbit coupling, which is strong on Rh, and can change which is lowest."], "caution": "The crystal's structure or ground state is in some doubt; see the notes after the results.", "structure": {"cell": {"a": 6.773, "b": 14.535, "c": 6.651}, "sites": [["Sr", "8j", 0.2465, 0.3492, 0], ["Rh", "4a", 0, 0, 0.25], ["Pd", "4b", 0.5, 0, 0.25], ["Bi", "8j", 0.2426, 0.1036, 0]], "relaxed_in": "r²SCAN+rVV10", "starting_structure": "a calculated one from the Alexandria database"}, "values": {"filled_shells": {"Rh 4d": {"electrons_per_atom": 8.6, "centre_eV": -2.13, "lower_mark_eV": -3.7, "upper_mark_eV": -0.5}, "Pd 4d": {"electrons_per_atom": 9.5, "centre_eV": -2.81, "lower_mark_eV": -4.0, "upper_mark_eV": -1.4}, "Bi 6s": {"electrons_per_atom": 1.7, "centre_eV": -11.23, "lower_mark_eV": -11.5, "upper_mark_eV": -8.4}, "Bi 6p": {"electrons_per_atom": 4.0, "centre_eV": -2.81, "lower_mark_eV": -4.4, "upper_mark_eV": -0.4}}, "states_at_the_fermi_level_per_eV_per_atom": 0.78, "mean_states_per_eV_per_atom_in_ranges_from_the_fermi_level": {"−1.5 to 0 eV": 0.62, "−0.3 to 0 eV": 0.82, "0 to 0.3 eV": 0.73, "0 to 1.5 eV": 0.39}, "shares_at_the_fermi_level_percent": {"Bi 6p": 31, "Rh 4d": 26, "Sr 4d": 21, "Pd 4d": 11, "Bi 6s": 2, "the rest": 9}, "states_at_the_fermi_level_per_eV_per_atom_of_its_element": {"Sr 4d": 0.48, "Rh 4d": 1.24, "Pd 4d": 0.51, "Bi 6s": 0.057, "Bi 6p": 0.73}}, "ground_state": {"method": "r²SCAN+rVV10", "program": "our DFT code", "energy_above_hull_meV_per_atom": 111, "magnetic_order": "antiferromagnetic"}, "notes_on_the_results": {"notes": ["Within 1.5 eV of the Fermi level the density of states, per eV and atom and averaged over about 0.1 eV, is highest (1.06) at −0.55 eV. It stays above half of that from −0.88 to +0.53 eV. Within 1.5 eV of the Fermi level it is lowest (0.12) at −1.20 eV.", "The remaining notes are on the crystal's structure and ground state.", "DFT often gives a metal weak moments that the real one lacks, so this one's may not be real."]}, "run_times": {"this_property": ["Our DFT code, r²SCAN+rVV10 single point with density of states, 2 runs (24 atoms, 6×6×6 k-mesh, 11×11×11 k-mesh for the density of states, spin-polarised): 8.2 to 8.4 min each on 16 vCPUs (AMD EPYC).", "Of these, the runs added for the analysis of the shells (methods run: r²SCAN+rVV10) used 2.3 vCPU-hours.", "Of these, the runs added for the analysis of the Fermi level (methods run: r²SCAN+rVV10) used 2.2 vCPU-hours.", "A calculation may also rest on runs that weren't added for it."]}}